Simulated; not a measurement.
{"formula": "Au8Zn2Si", "space_group": "Immm", "property": "orbital make-up of the electronic states", "method": {"name": "r²SCAN, with Löwdin's projections of the states", "program": "our DFT code", "known_error": "In our tests on 61 crystals, our DFT code and VASP agreed within 0.05 eV on a centre and 1 point on a share nine times in ten, but another choice of orbitals often changes a share by 10 to 60% of itself, and typically moves a centre by 0.1 eV, or by 0.3 for an early metal's d and 0.7 for a metal's p."}, "notes": ["Our DFT code projects the states on free atoms' orbitals, made orthogonal by Löwdin's method, and our own script averages over energy, so counts and shares are approximate.", "A shell's centre is the mean energy of the middle 80% of its filled states, over all its element's atoms, and its marks are the means around their 10% and 90% points. Its count includes its share of the bonds, so a formally empty shell has one too.", "In our tests against measurement (in arXiv:1505.05245 and arXiv:2007.11150), r²SCAN put the d states of Zn and Cd 1.6 to 3.2 eV too high.", "Energies are from the Fermi level, and states are counted down to −12 eV, or −17 for Zn 3d and Si 3p. A shell may have gaps between its marks, so its centre is a mean and needn't be a level. Weight in a distant band can pull a mark far out, and the centre too.", "Densities of states are of both spins, and are converged to about 5%, except beside narrow peaks and in dips. Those at the Fermi level are averaged over about 0.1 eV, so beside a steep edge they take in its tail.", "These states are calculated without spin–orbit coupling, which would split Au 5d."], "caution": "Some of these results are doubtful; see the notes after them.", "values": {"filled_shells": {"Au 5d": {"electrons_per_atom": 9.7, "centre_eV": -4.85, "lower_mark_eV": -6.8, "upper_mark_eV": -3.0}, "Zn 3d": {"electrons_per_atom": 10.0, "centre_eV": -7.76, "lower_mark_eV": -8.0, "upper_mark_eV": -6.7}, "Si 3p": {"electrons_per_atom": 3.2, "centre_eV": -4.9, "lower_mark_eV": -8.0, "upper_mark_eV": -0.9}}, "states_at_the_fermi_level_per_eV_per_atom": 0.29, "mean_states_per_eV_per_atom_in_ranges_from_the_fermi_level": {"−1.5 to 0 eV": 0.27, "−0.3 to 0 eV": 0.27, "0 to 0.3 eV": 0.28, "0 to 1.5 eV": 0.26}, "shares_at_the_fermi_level_percent": {"Au 5d": 21, "Si 3p": 12, "the rest": 66}, "states_at_the_fermi_level_per_eV_per_atom_of_its_element": {"Au 5d": 0.085, "Zn 3d": 0.004, "Si 3p": 0.39}}, "structure": {"cell": {"a": 4.401, "b": 6.126, "c": 13.93}, "sites": [["Au", "4g", 0, 0.2545, 0], ["Au", "4i", 0, 0, 0.196], ["Au", "8l", 0, 0.2356, 0.3673], ["Zn", "4j", 0.5, 0, 0.3213], ["Si", "2b", 0, 0.5, 0.5]], "relaxed_in": "r²SCAN", "starting_structure": "a calculated one from the Alexandria database"}, "ground_state": {"method": "r²SCAN", "program": "our DFT code", "energy_above_hull_meV_per_atom": 42, "magnetic_order": "none"}, "notes_on_the_results": {"notes": ["Within 1.5 eV of the Fermi level the density of states, per eV and atom and averaged over about 0.1 eV, is highest (0.37) at the lower end of that range. Within 1.5 eV of the Fermi level it is lowest (0.23) at −0.85 eV.", "The rest of the states lies in shells that aren't named, such as most elements' outer s, or in no orbital, as between the atoms. At the Fermi level it is so large that the named shells are a poor description. Most metals' empty p shells aren't projected on, so their neighbours' counts and shares take in part of that weight.", "The remaining notes are on the crystal's structure and ground state.", "The crystal's relaxation began in space group C2/m with 11 atoms in the primitive cell, and ended within 0.03 Å of the higher symmetry of space group Immm."]}, "run_times": {"this_property": ["Our DFT code, r²SCAN single point with density of states (11 atoms, 567 k-points, 3,072-point k-mesh for the density of states): 2.5 min on 16 vCPUs (Intel Xeon)."]}}